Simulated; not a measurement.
{"film": "Ir", "face": "Ir(111)", "precursor": "Ir(acac)3", "co_reactants": ["B2H6"], "abbreviations": {"Hacac": "acetylacetone (enol), C5H8O2", "acac": "acetylacetonate, C5H7O2"}, "about": "A calculated cycle of thermal atomic layer deposition (ALD), in growth on one face of the film itself, so it says nothing of nucleation on another material. Its values are calculated, and use a measurement only where they say so. The precursor and the process may never have been tried, and volatility wasn't calculated. * marks an adsorbed species, (g) a gas and (s) a solid. Formulas show which atoms are joined, and no multiple bonds.", "caveat": "In rev-vdW-DF2's tests of this slab with Cl, CO and an adatom, a finer k-mesh than the energies' moved an energy of adsorption by up to 0.02 eV (1.0%), a wider cell (where the site was the same) by 0.05 eV (2.3%), and more held layers by 0.06 eV (2.9%), where the percentages are of those energies' mean size.", "series": ["Thermal ALD on Ir(111) with B2H6, in which the metal's precursor changes", "Thermal ALD on Ir(111) from Ir(acac)3, in which the co-reactant changes", "Thermal ALD from Ir(acac)3 and B2H6, in which the film or its face changes"], "conditions": "Ir(acac)3 at 10 Pa for 2 s, then B2H6 at 100 Pa for 10 s, each followed by 5 s in vacuum. Single BH3 units are in equilibrium with larger molecules, which are taken to land as such units with no barrier.", "method": {"slab": "The slab was cut from the crystal at rev-vdW-DF2's lattice (a = 3.859 Å), and is 11.1 Å thick, with its lowest 67% of atoms held.", "dft": "Plane-wave PAW DFT in our DFT code. Each adsorbed fragment and each step was calculated alone on a slab about 11 to 14 Å wide. Learned potentials proposed poses and paths, and rev-vdW-DF2 gave the structures and the adsorbates' harmonic vibrations. r²SCAN+rVV10, optB88-vdW and RPBE are single points on those. optB88-vdW is close kin to rev-vdW-DF2, so their agreement shows little. RPBE has no dispersion, and can leave a molecule unbound on those structures, which acts as a false barrier to its landing, so its kinetics means little for bulky precursors.", "network": "The steps were listed by rule: the loss of each ligand, the scissions of small fragments, chosen transfers of H and of ligands, and the ways to volatile products. A step outside that list may be faster. A metal complex or silane that any of our cycles doses is taken only in the pose in which it lands, even where a step makes it on the face. Some have a form that is lower by 0.2 to about 2 eV, so such a step can be far too slow. A larger ligand breaks down only by the one or two routes that a rough search with the learned potential PET-MAD found easiest, and takes H in one order. That choice matters: for one Ru precursor, adding other cycles' carbon fragments cut the growth 7 to 600 times, and the precursor's own deposition thousands of times.", "rates": "Harmonic transition-state theory, on the adsorbates' own modes less a saddle's lowest, with those under 50 cm⁻¹ raised to that, and ideal gases with their full entropy. There's no tunnelling, and equivalent paths count once. Diffusion and a molecule's landing in its adsorbed state are assumed to have no barrier. An atom joins or leaves a solid, with no barrier, as a bare adatom. On a flat face a lone one usually lies well above the solid, so the last ligand may leave more easily at a real step or island. A metal atom can also do so with one of the face's O, as at a kink, and in a further run with one halogen. Either can give etching, which may or may not be real. Where DFT's layers of a compound film's own elements, or of Al or Zn, gather into islands, atoms also pass straight between those and the solids, which can speed etching as well as growth, though a step's values are a lone adatom's. Other atoms first have to leave theirs.", "simulation": "Our own mean-field rate equations, with 15 sites a nm² and nothing fitted to measurements, ran from the clean face for up to 100 cycles. Residues can go on building up for thousands, so even a growth that isn't marked as still changing may later fall, or stop. By-products never return, one with a metal, Si or B but no C or H leaves no faster than its vapour pressure in that functional allows (where it isn't also a reactant, and the calculated solids and 100 Pa of O2 can make it up; RPBE's is often many powers of ten above the others', and can give false etching), and the face keeps its structure. In a cycle, residues stay on top and block the face, and a solid that their chemical potentials favour is only noted. The precursor was also run by itself, on the steps that all its cycles on this face share, and once more with its metal's carbides, nitrides, oxides and phosphides free to grow and one atomic layer of the film within reach. Any carbon of its own can also become graphite, with no barrier, in a third such run, and in no other. In those three its own O, and its N except on a nitride, are crowded as its other fragments are. No other solid has a surface of its own, so the model can miss the growth of an oxide that ends a real window. The cycles ended sooner only where they repeated exactly, or were very slow to integrate. Any others are marked as still changing if their deposit varied by over 5% plus 0.005 atoms a nm² in the last 30, unless they swing. A swing's mean can depend on the time steps. Si or B that nothing takes up stays adsorbed, so its dose limits itself by assumption. Bare foreign adatoms that are under 1e-20 a site name no solid, unless the face also holds islands of them, or bare carbon chains.", "crowding": "A fragment's binding weakens as in DFT's layers of it, or of one with the same two or more atoms other than H, and steeply beyond the densest, which a small cell can make too sharp for a large ligand. Any other, and NH3, is raised by the layer's spreading pressure times its van der Waals footprint, and if it's volatile by at most its binding. Any attraction in DFT's layers is left out, unless single atoms gather into islands. A gas with a calculated vapour pressure counts as volatile above 1e-4 Pa, a sharp switch that can itself start or stop the growth. Only this cycle's own layers lend their curves, so another cycle on this face may crowd the same fragment differently. A molecule that may lie on top of the layer takes almost no room, so one that evaporates slowly can pile up past a layer. A metal complex's saddle is raised as its reactants are, and any other by the mean of its two sides. There are no hydrogen bonds between unlike species, so NH3 and H2O are hindered too much. In 5678 of our rev-vdW-DF2 calculations of a fragment or a saddle in a layer of another, made after this rule was chosen, the mean rise was 0.52 eV, and 0.80 eV by this rule, whose mean error was 0.50 eV (77% of the rises' mean size). 40% of those layers were of O, CO, Cl or F, and 75% on pure metals. A full layer can jam, since a step's products need their whole size in it, which can give a false lack of growth. Growth can be very sensitive to those sizes: making one residue 7% smaller cut one cycle's a hundredfold, and giving fragments that differ only in H their own sizes, in place of one, moved some onsets by over 200 K, in several functionals alike. The model also assumes that H crowds only H, that bare metal atoms crowd only each other, that a co-reactant's own O, N, halogen, Si, B, Al or Zn species crowd only each other (but for O beside a halide or oxide precursor), and that all the rest crowd each other. In DFT's layers those groups do crowd each other. The assumption stands in for a real layer's defects and for reactions on top of it, so the groups' amounts can add up to more than a real face holds. One further run has a single group. Where a layer was calculated in two cells, and its lone fragment binds more strongly in the wider one than in the narrower, that gain is left out, as is any smaller repulsion. B with one or two H or halogens and no layer of its own is assumed to be crowded as B is, since by its footprint a full layer of B could never leave."}, "checks_against_measurements": ["This model missed our pass mark against published processes (70% of each outcome right, and temperatures within 50 K, better than guessing their median and 75% in order). So did an earlier version, whose cases guided its changes. It ran at its own doses, on flat faces, and is fitted to no case, but wasn't built blind to any. Growth counted, self-limited or not, at any temperature that the paper tried, unless one foreign solid stayed favoured. The figures are rev-vdW-DF2's. Its new cases are too few for a pass. Of 6 processes that grew the metal, it grew it in 3, but all of those are just old cases with one more dose. In 6 that grew an oxide or a nitride, it grew no metal, but nothing else either. For 7 precursors, its temperatures of decomposition were a mean 219 K from the published ones (42% of the absolute temperature; +162 K with its sign), or 120 K (23%; +40 K) if their carbon can become graphite, against 85 K for guessing their median. Many of the published ones are only upper bounds, and one is disputed. On the old cases, which are no test of the changes, it grew the metal in 19 of the 24 that did (RPBE in 4, and rev-vdW-DF2 in 2 if every adsorbate crowds every other), and wrongly in 3 of the 11 that didn't. It was off by 78 K (16%; +58 K) in 18 lowest reported temperatures of growth, against 47 K for guessing, and by 267 K (50%; +255 K) in 8 of decomposition, or 126 K (24%; +37 K) with graphite, against 86 K. Temperatures outside 50 to 650 °C count as those ends, and without graphite 9 of the 15 precursors didn't decompose below 650 °C. Most of the processes that grew the metal burn the ligands of Ru, Rh or Ir, and none confirms the model's growth from a chloride, or of a silicide or an aluminide.", "Against the tabulated enthalpies of 26 whole reactions of 12 precursors (halides, carbonyls and RuO₄), for each molecule of precursor, the mean absolute error was 1.57 eV (47% of the mean size) in rev-vdW-DF2, 1.59 (47%) in r²SCAN+rVV10, 1.94 (57%) in optB88-vdW and 1.76 (52%) in RPBE. Every one was too far uphill in every method, so the methods' spread doesn't show this error. VASP repeated three of them in all but RPBE, and was a further 0.05 to 0.36 eV uphill (2% to 13% of the error). In rev-vdW-DF2, 93 differences between them of over 0.3 eV (5.1 on average) were 15% off, and 95% had the right sign. So rev-vdW-DF2 missed our pass mark (0.5 eV and 15%). For 3 that burn two precursors' ligands, the mean absolute error was 5.53 eV (8.9% of the mean size) in rev-vdW-DF2, 4.46 (7.1%) in r²SCAN+rVV10, 5.67 (9.1%) in optB88-vdW and 4.88 (7.8%) in RPBE. So rev-vdW-DF2 missed our pass mark (the same).", "Against 15 barriers of small molecules on Ru, Rh, Ir and NiAl, derived from measurements (three are those of functionals that match molecular beams, one of them RPBE), the mean absolute error was 0.41 eV (46% of the mean size) in rev-vdW-DF2, 0.50 (55%) in r²SCAN+rVV10, 0.35 (39%) in optB88-vdW and 0.16 (18%) in RPBE. On average rev-vdW-DF2 put the 7 from the gas 0.56 eV (77%) too low, the 5 splittings on the surface 0.29 eV (31%) too low and the 3 recombinations 0.28 eV (22%) too high. In rev-vdW-DF2, 29 differences between them of over 0.2 eV (0.87 on average) were 58% off, and 86% had the right sign. So rev-vdW-DF2 missed our pass mark (0.2 eV and 25%, with differences under 50% off and 85% right in sign). RPBE met it. Trends between faces are barely tested. No measured case had a halogen, a precursor or a large ligand, or was on Mo or a silicide.", "Against 9 binding energies of H, O and small molecules on Ru, Rh and Ir, derived from measurements, the mean absolute error was 0.33 eV (29% of the mean size) in rev-vdW-DF2, 0.49 (43%) in r²SCAN+rVV10, 0.33 (29%) in optB88-vdW and 0.29 (25%) in RPBE. In rev-vdW-DF2, all of them were too strong. RPBE's error is mostly that of NH₃ and two alkanes, which it binds too weakly or not at all. In rev-vdW-DF2, 7 differences between them of over 0.2 eV (0.61 on average) were 25% off, and 100% had the right sign. So rev-vdW-DF2 missed our pass mark (0.2 eV and 25%, with differences under 50% off and 85% right in sign). Trends between faces are barely tested. No measured case had a halogen, a precursor or a large ligand, or was on Mo or a compound."], "this_network": {"fragments": 57, "steps": {"with a saddle": 81, "with no saddle on their lowest proposed path": 1, "with an estimated top": 3, "left out for want of a value": 1}, "layers": 13, "left_out": ["BH2OC(CH3)(CHC(CH3)(O))* → acac* + BH2*"]}, "how_steps_are_given": "Each functional's list is the reaction energy and the barrier (electronic, in eV), and log10 of the rate constant per second at 200, 300 and 400 °C. All are for the bare face, and count from reactants that lie apart, so crowding changes them. A rate is the constant times each reactant's coverage, and a landing's is for one site at its dose's pressure. The bonds and the prefactor are rev-vdW-DF2's, and the prefactor goes with the electronic barrier at 300 °C. The lists of fastest steps rank only scissions, chosen transfers and desorption, and not additions or most other reverse steps, which may be faster.", "cycle": {"simulation": "rev-vdW-DF2's at 400 °C", "outcome": "no growth of Ir, with solid B favoured", "route": "A closed route for one unit of film, which doesn't run at any useful rate. It's pieced together from the commonest steps in any of that simulation's cycles, with a preference for taking up a co-reactant and for ordinary by-products.", "net": {"reaction": "Ir(acac)3(g) + 3/2 BH3(g) → Ir(s) + 3/2 BH2OC(CH3)(CHC(CH3)(O))(g) + 3/2 Hacac(g)", "electronic energy, and free energy at 200, 300 and 400 °C with each gas at 1 bar, in eV": {"rev-vdW-DF2": [-4.0, -4.51, -4.63, -4.74], "r²SCAN+rVV10": [-3.9, -4.41, -4.53, -4.65], "optB88-vdW": [-3.63, -4.14, -4.26, -4.37], "RPBE": [-4.08, -4.59, -4.71, -4.82]}, "agreement": "The functionals agree on the sign at 300 °C, where they differ by up to 0.45 eV, or 10% of its mean size.", "by_other_methods": {"about": "Enthalpy at 298 K, partly from measurement. The gases and the solid's free atoms are in each method, in Gaussians, with rev-vdW-DF2's vibrations. The atoms condense by their elements' measured enthalpies of sublimation (CRC Handbook, 2000), and a compound forms from its elements in rev-vdW-DF2. It has no spin–orbit coupling, whose lowering of a heavy atom would put deposition further downhill. No rate or simulation uses it. Against the tabulated enthalpies of 12 reductions of gaseous halides and oxides by H₂, the mean absolute error was 0.46 eV (20% of the mean size) in ωB97M-V, 0.55 (23%) in ωB97M(2) and 0.35 (15%) in CCSD(T). So ωB97M-V missed our pass mark (0.5 eV and 15%). On the 26 reactions by which the slabs' methods were checked, the mean absolute error was 0.72 eV (21% of the mean size) in ωB97M-V, 0.85 (25%) in ωB97M(2) and 0.32 (9.4%) in CCSD(T). On the 3 that burn ligands, the mean absolute error was 1.68 eV (2.7% of the mean size) in ωB97M-V, 1.68 (2.7%) in ωB97M(2) and 0.32 (2.1%) in CCSD(T) (on the 1 that gave a value). No scored case had Rh or Ir.", "enthalpy_at_25_°C_eV": {"ωB97M-V": -3.66, "ωB97M(2)": -2.98}}}, "doses": [{"dose": "Ir(acac)3", "sum": "Ir(acac)3(g) + 9/2 CH* + 3/2 B* → Ir(s) + 3/2 BH2OC(CH3)(CHC(CH3)(O))(g) + 3/2 Hacac(g) + 9/2 C*", "steps": [{"step": "Ir(acac)3(g) → Ir(acac)3*", "rev-vdW-DF2": [-2.22, 0.0, 3.6, 3.5, 3.5], "r²SCAN+rVV10": [-3.06, 0.0, 3.6, 3.5, 3.5], "optB88-vdW": [-2.22, 0.0, 3.6, 3.5, 3.5], "RPBE": [1.53, 1.53, -22.2, -19.4, -17.3]}, {"step": "Ir(acac)3* → Ir(CH3C(O)CC(CH3)O)(acac)2* + H*", "rev-vdW-DF2": [-0.91, 0.5, 9.5, 10.2, 10.7], "r²SCAN+rVV10": [-1.14, 0.5, 9.6, 10.3, 10.8], "optB88-vdW": [-0.9, 0.57, 8.8, 9.6, 10.2], "RPBE": [0.07, 0.55, 9.0, 9.8, 10.4], "bonds_at_the_saddle": "C–H 1.54 Å", "log10_prefactor": 14.6}, {"step": "Ir(CH3C(O)CC(CH3)O)(acac)2* → Ir(acac)2* + CH3C(O)CC(CH3)O*", "rev-vdW-DF2": [-0.49, 0.66, 6.4, 7.6, 8.5], "r²SCAN+rVV10": [-0.49, 0.75, 5.4, 6.8, 7.8], "optB88-vdW": [-0.45, 0.67, 6.3, 7.6, 8.4], "RPBE": [-1.0, 0.49, 8.2, 9.1, 9.8], "bonds_at_the_saddle": "Ir–O 3.27 Å", "log10_prefactor": 13.4}, {"step": "CH* → C* + H*", "times": "9/2", "rev-vdW-DF2": [0.47, 1.1, 2.6, 4.5, 5.8], "r²SCAN+rVV10": [0.37, 1.05, 3.2, 4.9, 6.2], "optB88-vdW": [0.5, 1.17, 1.9, 3.9, 5.3], "RPBE": [0.54, 1.17, 1.9, 3.9, 5.3], "bonds_at_the_saddle": "C–H 1.53 Å", "log10_prefactor": 14.2}, {"step": "Ir(acac)2* + H* → Ir(acac)* + Hacac*", "note": "Its top is the highest of several saddles.", "rev-vdW-DF2": [-0.06, 0.94, 2.4, 4.2, 5.5], "r²SCAN+rVV10": [-0.02, 1.1, 0.8, 2.9, 4.4], "optB88-vdW": [0.15, 1.07, 1.1, 3.2, 4.6], "RPBE": [-0.24, 0.92, 2.7, 4.4, 5.7], "bonds_at_the_saddle": "Ir–O 2.69 Å, O–H 1.00 Å", "log10_prefactor": 12.5}, {"step": "Ir(acac)* → Ir* + acac*", "times": "1/2", "rev-vdW-DF2": [0.53, 1.24, 0.5, 2.8, 4.5], "r²SCAN+rVV10": [0.57, 1.3, -0.1, 2.3, 4.0], "optB88-vdW": [0.53, 1.15, 1.6, 3.7, 5.2], "RPBE": [0.72, 1.36, -0.7, 1.8, 3.6], "bonds_at_the_saddle": "Ir–O 2.53 Å", "log10_prefactor": 13.8}, {"step": "Ir(acac)* + H* → Ir* + Hacac*", "times": "1/2", "note": "Its top isn't a converged saddle, but is held where a learned potential's was.", "rev-vdW-DF2": [0.63, 1.62, -2.7, 0.3, 2.3], "r²SCAN+rVV10": [0.69, 1.82, -4.7, -1.5, 0.8], "optB88-vdW": [0.65, 1.55, -1.9, 0.8, 2.8], "RPBE": [0.87, 1.54, -1.8, 1.0, 3.0], "log10_prefactor": 14.5}, {"step": "Hacac* → Hacac(g)", "times": "3/2", "rev-vdW-DF2": [1.5, 1.5, 3.9, 6.5, 8.3], "r²SCAN+rVV10": [1.98, 1.98, -1.3, 2.2, 4.7], "optB88-vdW": [1.48, 1.48, 4.1, 6.7, 8.5], "RPBE": [-0.29, 0.0, 13.0, 13.1, 13.1], "log10_prefactor": 19.7}, {"step": "CH3C(O)CC(CH3)O* + H* → acac*", "rev-vdW-DF2": [0.88, 3.5, 5.1, 6.2], "r²SCAN+rVV10": [0.48, 1.0, 2.2, 4.0, 5.3], "optB88-vdW": [0.36, 0.88, 3.6, 5.1, 6.2], "RPBE": [0.46, 0.79, 4.5, 5.9, 6.9], "bonds_at_the_saddle": "C–H 1.48 Å", "log10_prefactor": 12.8}, {"step": "B* + H* → BH*", "times": "3/2", "rev-vdW-DF2": [-0.23, 0.17, 11.3, 11.6, 11.8], "r²SCAN+rVV10": [-0.1, 0.17, 11.3, 11.6, 11.8], "optB88-vdW": [-0.29, 0.19, 11.1, 11.4, 11.6], "RPBE": [-0.34, 0.16, 11.5, 11.7, 11.9], "bonds_at_the_saddle": "B–H 1.73 Å", "log10_prefactor": 13.1}, {"step": "acac* + BH* → BHOC(CH3)(CHC(CH3)(O))*", "times": "3/2", "rev-vdW-DF2": [-0.06, 0.64, 6.1, 7.3, 8.1], "r²SCAN+rVV10": [0.02, 0.71, 5.4, 6.7, 7.6], "optB88-vdW": [-0.16, 0.61, 6.3, 7.5, 8.3], "RPBE": [0.04, 0.69, 5.6, 6.9, 7.8], "bonds_at_the_saddle": "B–O 2.19 Å", "log10_prefactor": 12.9}, {"step": "BHOC(CH3)(CHC(CH3)(O))* + H* → BH2OC(CH3)(CHC(CH3)(O))*", "times": "3/2", "rev-vdW-DF2": [0.06, 8.8, 9.5, 10.0], "r²SCAN+rVV10": [-0.02, 0.44, 8.3, 9.0, 9.6], "optB88-vdW": [0.19, 0.48, 7.9, 8.8, 9.3], "RPBE": [0.12, 0.36, 9.2, 9.8, 10.2], "bonds_at_the_saddle": "B–H 2.05 Å", "log10_prefactor": 12.9}, {"step": "BH2OC(CH3)(CHC(CH3)(O))* → BH2OC(CH3)(CHC(CH3)(O))(g)", "times": "3/2", "rev-vdW-DF2": [2.07, 2.07, -3.8, 0.2, 2.9], "r²SCAN+rVV10": [2.7, 2.7, -10.5, -5.4, -1.9], "optB88-vdW": [1.89, 1.89, -1.9, 1.7, 4.2], "RPBE": [0.09, 0.09, 13.0, 13.1, 13.1], "log10_prefactor": 18.3}, {"step": "Ir* → Ir(s)", "reaction_energy_eV": {"rev-vdW-DF2": -1.83, "r²SCAN+rVV10": -1.93, "optB88-vdW": -1.73, "RPBE": -1.72}}]}, {"dose": "B2H6", "sum": "3/2 BH3(g) + 9/2 C* → 9/2 CH* + 3/2 B*", "steps": [{"step": "BH3(g) → BH3*", "times": "3/2", "rev-vdW-DF2": [-2.78, 0.0, 0.8, 2.4, 3.6], "r²SCAN+rVV10": [-3.21, 0.0, 0.1, 1.9, 3.2], "optB88-vdW": [-2.49, 0.0, 1.4, 2.9, 4.0], "RPBE": [-2.15, 0.0, 1.3, 2.9, 4.0]}, {"step": "BH3* → BH2* + H*", "times": "3/2", "note": "In DFT further bonds parted beyond its top.", "rev-vdW-DF2": [0.0, 0.01, 12.9, 13.0, 13.0], "r²SCAN+rVV10": [-0.03, 0.02, 12.8, 12.9, 12.9], "optB88-vdW": [0.0, 0.0, 13.0, 13.1, 13.1], "RPBE": [0.03, 0.03, 13.0, 13.1, 13.1], "bonds_at_the_saddle": "B–H 1.39 Å", "log10_prefactor": 13.1}, {"step": "BH2* → BH* + H*", "times": "3/2", "rev-vdW-DF2": [-0.43, 0.01, 13.0, 13.0, 13.1], "r²SCAN+rVV10": [-0.36, 0.03, 12.8, 12.9, 12.9], "optB88-vdW": [-0.52, 0.0, 13.0, 13.1, 13.1], "RPBE": [-0.5, 0.0, 13.0, 13.1, 13.1], "bonds_at_the_saddle": "B–H 1.44 Å", "log10_prefactor": 13.2}, {"step": "BH* → B* + H*", "times": "3/2", "rev-vdW-DF2": [0.23, 0.4, 9.1, 9.8, 10.3], "r²SCAN+rVV10": [0.1, 0.27, 10.5, 10.9, 11.2], "optB88-vdW": [0.29, 0.48, 8.2, 9.1, 9.6], "RPBE": [0.34, 0.5, 8.1, 8.9, 9.5], "bonds_at_the_saddle": "B–H 1.73 Å", "log10_prefactor": 13.3}, {"step": "C* + H* → CH*", "times": "9/2", "rev-vdW-DF2": [-0.47, 0.63, 6.5, 7.6, 8.4], "r²SCAN+rVV10": [-0.37, 0.68, 6.0, 7.2, 8.1], "optB88-vdW": [-0.5, 0.66, 6.2, 7.3, 8.2], "RPBE": [-0.54, 0.62, 6.6, 7.7, 8.5], "bonds_at_the_saddle": "C–H 1.53 Å", "log10_prefactor": 13.2}]}]}, "competing_reactions": {"fastest_steps_of_each_reactant_and_ligand": {"Ir(acac)3*": [{"step": "Ir(acac)3* → Ir(CH3C(O)CC(CH3)O)(acac)2* + H*", "values": "as above"}, {"step": "Ir(acac)3* → Ir(acac)3(g)", "rev-vdW-DF2": [2.22, 2.22, -1.2, 3.0, 5.9], "r²SCAN+rVV10": [3.06, 3.06, -10.1, -4.4, -0.3], "optB88-vdW": [2.22, 2.22, -1.2, 3.0, 5.9], "RPBE": [-1.53, 0.0, 13.0, 13.1, 13.1], "log10_prefactor": 22.5}, {"step": "Ir(acac)3* + H* → Ir(acac)2* + Hacac*", "note": "Its top isn't a converged saddle, but is held where a learned potential's was.", "rev-vdW-DF2": [-0.9, -0.5, 2.1, 3.9], "r²SCAN+rVV10": [-1.02, -0.5, 2.0, 3.8], "optB88-vdW": [-0.87, 1.56, -1.8, 1.0, 2.9], "RPBE": [-0.32, 2.11, -7.6, -3.8, -1.2], "log10_prefactor": 14.7}], "BH3*": [{"step": "BH3* → BH2* + H*", "values": "as above"}, {"step": "BH3* → BH3(g)", "rev-vdW-DF2": [2.78, 2.78, -13.2, -8.0, -4.4], "r²SCAN+rVV10": [3.21, 3.21, -17.8, -11.8, -7.6], "optB88-vdW": [2.49, 2.49, -10.1, -5.4, -2.2], "RPBE": [2.15, 2.15, -6.5, -2.4, 0.4], "log10_prefactor": 16.5}], "acac*": [{"step": "acac* → CH3C(O)CC(CH3)O* + H*", "rev-vdW-DF2": [0.5, 9.4, 10.2, 10.7], "r²SCAN+rVV10": [-0.48, 0.52, 9.2, 10.0, 10.5], "optB88-vdW": [-0.36, 0.51, 9.2, 10.0, 10.6], "RPBE": [-0.46, 0.32, 11.2, 11.7, 12.0], "bonds_at_the_saddle": "C–H 1.48 Å", "log10_prefactor": 14.5}, {"step": "acac* → CH3C(CH)O* + CH3CO*", "rev-vdW-DF2": [-0.71, 9.1, 9.8, 10.3], "r²SCAN+rVV10": [-0.8, 0.41, 9.0, 9.7, 10.2], "optB88-vdW": [-0.7, 0.37, 9.3, 10.0, 10.4], "RPBE": [-0.94, 0.36, 9.5, 10.1, 10.6], "bonds_at_the_saddle": "C–C 2.10 Å", "log10_prefactor": 13.2}]}, "the_precursor_alone": {"about": "One dose and purge of the precursor on the clean face at 400 °C, in rev-vdW-DF2's simulation.", "gases_given_off_less_taken_up_per_nm2": {"H2(g)": 4.9, "CO(g)": 2.9, "Ir(acac)3(g)": -0.48}, "left_on_each_nm2": {"C*": 4.0, "CH*": 0.16}, "one_of_its_routes": "Ir(acac)3(g) → Ir(s) + 6 CO(g) + 21/2 H2(g) + 9 C*", "steps": [{"step": "Ir(acac)3(g) → Ir(acac)3*", "values": "as above"}, {"step": "Ir(acac)3* → Ir(CH3C(O)CC(CH3)O)(acac)2* + H*", "values": "as above"}, {"step": "Ir(CH3C(O)CC(CH3)O)(acac)2* → Ir(acac)2* + CH3C(O)CC(CH3)O*", "values": "as above"}, {"step": "Ir(acac)2* → Ir(CH3C(O)CC(CH3)O)(acac)* + H*", "rev-vdW-DF2": [-0.8, 0.57, 8.1, 8.8, 9.3], "r²SCAN+rVV10": [-0.83, 0.56, 8.3, 8.9, 9.4], "optB88-vdW": [-0.54, 0.87, 5.0, 6.2, 7.1], "RPBE": [-0.56, 1.08, 2.8, 4.4, 5.5], "bonds_at_the_saddle": "C–H 1.50 Å", "log10_prefactor": 13.9}, {"step": "Ir(CH3C(O)CC(CH3)O)(acac)* → Ir(acac)* + CH3C(O)CC(CH3)O*", "rev-vdW-DF2": [0.24, 0.96, 4.0, 5.8, 7.1], "r²SCAN+rVV10": [0.2, 0.96, 4.0, 5.8, 7.1], "optB88-vdW": [0.21, 0.89, 4.7, 6.5, 7.6], "RPBE": [-0.28, 0.7, 6.8, 8.2, 9.1], "bonds_at_the_saddle": "Ir–O 2.69 Å", "log10_prefactor": 14.3}, {"step": "Ir(acac)* → Ir(CH3C(O)CC(CH3)O)* + H*", "rev-vdW-DF2": [-0.18, 0.9, 5.1, 6.5, 7.6], "r²SCAN+rVV10": [-0.25, 0.91, 4.9, 6.4, 7.5], "optB88-vdW": [-0.1, 0.95, 4.4, 6.0, 7.2], "RPBE": [0.08, 1.09, 3.0, 4.9, 6.1], "bonds_at_the_saddle": "C–H 1.50 Å", "log10_prefactor": 14.4}, {"step": "Ir(CH3C(O)CC(CH3)O)* → Ir* + CH3C(O)CC(CH3)O*", "rev-vdW-DF2": [0.32, 0.93, 3.7, 5.5, 6.7], "r²SCAN+rVV10": [0.33, 0.97, 3.3, 5.1, 6.4], "optB88-vdW": [0.27, 0.83, 4.8, 6.3, 7.4], "RPBE": [0.18, 0.78, 5.3, 6.7, 7.8], "bonds_at_the_saddle": "Ir–O 2.68 Å", "log10_prefactor": 13.6}, {"step": "CH3C(O)CC(CH3)O* → CH3C(C)O* + CH3CO*", "times": "3", "rev-vdW-DF2": [-0.19, 0.73, 5.0, 6.3, 7.1], "r²SCAN+rVV10": [-0.17, 0.74, 4.9, 6.2, 7.1], "optB88-vdW": [-0.17, 0.83, 4.0, 5.4, 6.4], "RPBE": [-0.48, 0.88, 3.5, 5.0, 6.0], "bonds_at_the_saddle": "C–C 1.90 Å", "log10_prefactor": 12.7}, {"step": "CH3C(C)O* → CH3CO* + C*", "times": "3", "rev-vdW-DF2": [-0.16, 0.63, 5.1, 6.3, 7.0], "r²SCAN+rVV10": [-0.36, 0.52, 6.3, 7.2, 7.8], "optB88-vdW": [-0.11, 0.71, 4.3, 5.6, 6.5], "RPBE": [0.12, 0.95, 1.7, 3.4, 4.6], "bonds_at_the_saddle": "C–C 1.96 Å", "log10_prefactor": 11.8}, {"step": "CH3CO* → CH2CO* + H*", "times": "6", "rev-vdW-DF2": [0.23, 0.95, 3.2, 4.7, 5.8], "r²SCAN+rVV10": [0.11, 0.88, 3.9, 5.4, 6.4], "optB88-vdW": [0.33, 1.08, 1.8, 3.5, 4.8], "RPBE": [0.49, 1.19, 0.6, 2.6, 4.0], "bonds_at_the_saddle": "C–H 1.48 Å", "log10_prefactor": 13.1}, {"step": "CH2CO* → CHCO* + H*", "times": "6", "rev-vdW-DF2": [-0.23, 0.38, 10.8, 11.3, 11.7], "r²SCAN+rVV10": [-0.17, 0.45, 10.1, 10.7, 11.2], "optB88-vdW": [-0.22, 0.42, 10.3, 10.9, 11.4], "RPBE": [-0.35, 0.26, 12.1, 12.4, 12.6], "bonds_at_the_saddle": "C–H 1.43 Å", "log10_prefactor": 14.7}, {"step": "CHCO* → CO* + CH*", "times": "6", "rev-vdW-DF2": [-1.31, 0.41, 9.4, 10.1, 10.6], "r²SCAN+rVV10": [-1.49, 0.37, 9.9, 10.5, 10.9], "optB88-vdW": [-1.3, 0.44, 9.2, 9.9, 10.4], "RPBE": [-1.37, 9.6, 10.3, 10.8], "bonds_at_the_saddle": "C–C 1.66 Å", "log10_prefactor": 13.7}, {"step": "CO* → CO(g)", "times": "6", "rev-vdW-DF2": [2.18, 2.18, -6.5, -2.7, 0.0], "r²SCAN+rVV10": [2.43, 2.43, -9.2, -4.8, -1.8], "optB88-vdW": [2.13, 2.13, -6.0, -2.3, 0.4], "RPBE": [1.8, 1.8, -2.5, 0.7, 2.9], "log10_prefactor": 16.5}, {"step": "CH* → C* + H*", "times": "6", "values": "as above"}, {"step": "2 H* → H2*", "times": "21/2", "rev-vdW-DF2": [0.96, 1.01, 4.0, 6.0, 7.3], "r²SCAN+rVV10": [1.18, 1.19, 2.2, 4.4, 6.0], "optB88-vdW": [0.88, 0.95, 4.7, 6.5, 7.8], "RPBE": [0.77, 0.93, 4.9, 6.7, 7.9], "bonds_at_the_saddle": "H–H 0.76 Å", "log10_prefactor": 14.9}, {"step": "H2* → H2(g)", "times": "21/2", "rev-vdW-DF2": [0.05, 0.05, 11.1, 11.0, 11.0], "r²SCAN+rVV10": [0.06, 0.06, 11.0, 10.9, 10.9], "optB88-vdW": [0.06, 0.06, 11.0, 10.9, 10.9], "RPBE": [-0.02, 0.0, 11.8, 11.6, 11.5], "log10_prefactor": 11.4}, {"step": "Ir* → Ir(s)", "values": "as above"}]}, "by_thermodynamics": {"about": "Each reactant's most favourable overall reaction by itself or with the film, whatever its rate, among the calculated solids and this network's gases, by rev-vdW-DF2's free energy at 300 °C.", "Ir(acac)3": {"reaction": "Ir(acac)3(g) → Ir(s) + 27/4 C(s) + 3 CO2(g) + 21/4 CH4(g)", "electronic energy, and free energy at 200, 300 and 400 °C with each gas at 1 bar, in eV": {"rev-vdW-DF2": [-4.68, -9.81, -10.78, -11.72], "r²SCAN+rVV10": [-4.52, -9.65, -10.61, -11.55], "optB88-vdW": [-4.56, -9.69, -10.65, -11.59], "RPBE": [-5.51, -10.64, -11.61, -12.55]}, "agreement": "The functionals agree on the sign at 300 °C, where they differ by up to 1.00 eV, or 9% of its mean size."}, "B2H6": {"reaction": "2 Ir(s) + B2H6(g) → 2 IrB(s) + 3 H2(g)", "electronic energy, and free energy at 200, 300 and 400 °C with each gas at 1 bar, in eV": {"rev-vdW-DF2": [-0.9, -2.27, -2.48, -2.7], "r²SCAN+rVV10": [-0.87, -2.24, -2.45, -2.67], "optB88-vdW": [-0.77, -2.14, -2.35, -2.57], "RPBE": [-0.65, -2.02, -2.23, -2.45]}, "agreement": "The functionals agree on the sign at 300 °C, where they differ by up to 0.25 eV, or 11% of its mean size."}}, "decomposition_in_the_gas": {"method": "Single points in Gaussian bases in our DFT code, on PBE0-D3(BJ) structures, for the single steps that a search with the learned potential OrbMol-v2 found likeliest. Saddles have transition-state theory's rates, and bonds that break without one a ceiling, from rejoining at every collision. The rates are for 10 Pa of the vapour in 100 Pa of N2, and are forward ones alone, so less is lost where the products rejoin. Surfaces, chains and routes of several steps aren't counted, and can be far faster. Against 5 measured rates of silanes' and aluminium alkyls' eliminations at high pressure, the rates were off by a mean factor of 18.1 in ωB97M-V, 19.8 in PBE0-D3(BJ) and 86.0 in r²SCAN-D4. As free-energy barriers, in ωB97M-V, 8 differences between them of over 0.2 eV (0.68 on average) were 29% off, and 100% had the right sign. So ωB97M-V missed our pass mark (tenfold, with differences under 50% off and 85% right in sign). No transition metal's rate was checked, nor the slowing at low pressure. These rates aren't in the simulation.", "Ir(acac)3": {"fastest_at_400_°C": "Ir(acac)3 → Ir(acac)2 + acac", "log10 of a ceiling on the calculated channels' forward rate per second at 200, 300 and 400 °C": {"ωB97M-V": [-12.3, -6.2, -2.0], "PBE0-D3(BJ)": [-11.5, -5.6, -1.4], "r²SCAN-D4": [-12.6, -6.5, -2.2], "ωB97M(2)": [-14.3, -7.9, -3.4]}}, "B2H6": {"fastest_at_400_°C": "BH3 → BH + H2", "doubts": ["These are the rates of the route through single BH3 alone, and neither the vapour's rate nor a ceiling on it: at 300 °C it's mostly oligomers, which may decompose far faster by themselves.", "The splitting of B2H6 isn't counted as decomposition. In ωB97M-V, under 0.1% of the formula units in 10 Pa are single BH3 at 100 °C, and 12.3% at 400 °C. The total lacks their reactions with each other, and the oligomers' own channels."], "log10 of the calculated channels' forward rate per second at 200, 300 and 400 °C": {"ωB97M-V": [-31.9, -23.5, -17.6], "PBE0-D3(BJ)": [-34.6, -25.7, -19.4], "r²SCAN-D4": [-33.9, -25.1, -19.0], "ωB97M(2)": [-32.9, -24.3, -18.2], "CCSD(T)": [-30.6, -22.4, -16.6]}}}}, "simulated_growth": {"about": "Simulated every 25 °C. Growth is the metal's atoms a nm² in the last cycle, and counts from 0.15. It's unlimited, as in chemical vapour deposition, if it's over 30 or if a dose of the precursor by itself still deposits over a quarter as much after 200 to 1,900 s of it, on the shared steps, which lack any traps or routes that this cycle's add. That deposit may then still be changing, by tenfold or more. What one reactant deposits otherwise is named at about that share, and etching is a net loss of the metal. Such rates assume an endless supply of gas. Self-limited growth needn't be saturated, since the cycle may clear the residues that stop a reactant by itself. A window is where growth is self-limited, the metal's share of the deposit is within 9 at.% of the film's, the precursor doesn't go on depositing with its residues, and no foreign solid is named. One is named only if it's favoured at the end of every dose (in unlimited growth, of the precursor's), among the elements and the incomplete set of compounds, nearly all binary, that were calculated. The face also has to hold over one atom a nm² of each of its foreign elements, even if only in whole ligands, so a solid may be favoured within a window too. Of several, the one that gains most for each of its atoms is named, though another may be more stable. All four functionals put every checked deposition from a halide, a carbonyl or RuO4 too far uphill, by about half of its enthalpy's mean size, so a lack of growth, or etching, may be false even where they agree.", "doubt": "The precursor's carbon has no sink in the model's main runs, so any that stays shuts the face, and limits the growth by assumption. A lack of deposition by the precursor alone, or a window's upper end, is therefore no sign that it's stable. In the other limit, if its carbon can also become graphite with no barrier, which may be too easy, the precursor alone first goes on depositing at 225 °C in rev-vdW-DF2. Only bare C atoms and chains become graphite, so any other fragments can jam the face, and delay that by over 100 K. Near or below the simulated amounts of B*, DFT's layers rebuild the face or react, so their saturation is unsure, and a real face may go on reacting.", "rev-vdW-DF2": {"outcomes": {"50 °C": "no growth of Ir, with solid C favoured", "75 °C": "no growth of Ir, with solid B13C2 favoured", "100 to 650 °C": "no growth of Ir, with solid B favoured"}, "°C": [100, 150, 200, 250, 300, 350, 400], "Ir in a cycle": [0, 0, 0, 0, 0, 0, 0], "Ir from the precursor alone, with no sink for its carbon": [0, 0, 0, 0, 0, 0, 0], "Ir from the precursor alone, if its residues can form solids, and its carbon graphite, with no barrier": [0, 0, 0.04, 0.46, 3.3, 21, 100], "C left in broken ligands by its first dose": [14, 13, 11, 7.3, 5.6, 4.8, 4.3], "at_400_°C_where_the_cycles_give_no_growth": {"left_on_each_nm2": {"B*": 24, "C*": 4.3, "C2*": 0.092}, "most_limiting_step": "The face is still slowly filling with C, of which the doses remove less than they bring."}}, "r²SCAN+rVV10": {"outcomes": {"50 to 100 °C": "no growth of Ir, with solid B13C2 favoured", "125 to 650 °C": "no growth of Ir, with solid B favoured"}, "°C": [100, 150, 200, 250, 300, 350, 400], "Ir in a cycle": [0, 0, 0, 0, 0, 0, 0], "Ir from the precursor alone, with no sink for its carbon": [0, 0, 0, 0, 0, 0, 0], "Ir from the precursor alone, if its residues can form solids, and its carbon graphite, with no barrier": [0, 0, 0.011, 0.15, 1.3, 10, 66], "C left in broken ligands by its first dose": [14, 14, 11, 8.3, 7.1, 7.4, 6.6], "at_400_°C_where_the_cycles_give_no_growth": {"left_on_each_nm2": {"B*": 24, "C*": 4.0, "C2*": 1.2, "CH*": 0.26}, "most_limiting_step": "None was found within a few cycles, but making C2H2* → C2H2(g) ten times faster both ways helps later. Over the last 20 of 200 more cycles the mean growth is 0.00054 with that haste, and 0.00023 without. No other step was followed so long."}}, "optB88-vdW": {"outcomes": {"50 °C": "no growth of Ir, with solid B13C2 favoured", "75 to 650 °C": "no growth of Ir, with solid B favoured"}, "°C": [100, 150, 200, 250, 300, 350, 400], "Ir in a cycle": [0, 0, 0, 0, 0, 0, 0], "Ir from the precursor alone, with no sink for its carbon": [0, 0, 0, 0, 0, 0, 0], "Ir from the precursor alone, if its residues can form solids, and its carbon graphite, with no barrier": [0, 0, 0.055, 0.58, 4.2, 26, 120], "C left in broken ligands by its first dose": [14, 13, 12, 9.1, 7.1, 5.4, 4.2], "at_400_°C_where_the_cycles_give_no_growth": {"left_on_each_nm2": {"B*": 24, "C*": 4.1, "C2*": 0.1}, "most_limiting_step": "None was found within a few cycles, but making C2H2* → C2H2(g) ten times faster both ways helps later. Over the last 20 of 200 more cycles the mean growth is 0.00012 with that haste, and 7.1e-05 without. No other step was followed so long."}}, "RPBE": {"outcomes": {"50 to 650 °C": "no growth of Ir, with solid B favoured"}, "°C": [100, 150, 200, 250, 300, 350, 400], "Ir in a cycle": [0, 0, 0, 0, 0, 0, 0], "Ir from the precursor alone, with no sink for its carbon": [0, 0, 0, 0, 0, 0, 0], "Ir from the precursor alone, if its residues can form solids, and its carbon graphite, with no barrier": [0, 0, 0, 0, 0, 0, 0], "C left in broken ligands by its first dose": [0, 0, 0, 0, 0, 0, 0], "at_400_°C_where_the_cycles_give_no_growth": {"left_on_each_nm2": {"B*": 24}}}, "rev-vdW-DF2, if every adsorbate crowds every other": {"50 to 125 °C": "no growth of Ir, with solid IrB favoured", "150 to 175 °C": "no growth of Ir, with solid B favoured", "200 to 225 °C": "no growth of Ir, with solid C favoured", "250 to 650 °C": "no growth of Ir, with solid B favoured"}}, "one_simulated_cycle": {"about": "Cycle 100 of rev-vdW-DF2's simulation at 400 °C, on each nm². Only the largest amounts are given.", "doses": [{"dose": "Ir(acac)3", "gases_given_off_less_taken_up": {}, "left_after_its_purge": {"B*": 24, "C*": 4.2, "C2*": 0.091}}, {"dose": "B2H6", "gases_given_off_less_taken_up": {}, "left_after_its_purge": {"B*": 24, "C*": 4.3, "C2*": 0.092}}]}, "simulated_window_up_to_400_°C": {"rev-vdW-DF2": "none", "r²SCAN+rVV10": "none", "optB88-vdW": "none", "RPBE": "none", "agreement": "No functional has one.", "rev-vdW-DF2, if every adsorbate crowds every other": "none", "rev-vdW-DF2, if the steps whose tops weren't found have no barrier": "none"}}